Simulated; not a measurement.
{"formula": "CaWBO5", "space_group": "C2/c", "property": "altermagnetism and spin splitting", "method": {"name": "r²SCAN+U (U = 3 eV on W)", "program": "dft", "known_error": "Its classing of a given order agreed with a second analysis for all 137 antiferromagnets in our tests, so it is as sure as the calculated order and structure."}, "notes": ["The values leave out spin–orbit coupling.", "The remaining notes are on the crystal's structure and ground state.", "The gap in r²SCAN+U may be too narrow, but a U on Mo or W can also open a gap in a crystal that is really a metal.", "The magnetic orders were compared without spin–orbit coupling, which is strong on W, and can change which is lowest.", "r²SCAN+U can choose the wrong magnetic order, or give one to a crystal that really has none.", "A U can give moments to a compound with one d electron that really has none, as it does the metal SrVO₃, and VO₂, whose ions really pair."], "caution": "The crystal's structure or ground state is in some doubt; see the notes after the results.", "values": {"is_altermagnet": false, "largest_spin_moment_within_a_sphere_μB": 0.43, "best_other_order_less_best_altermagnet_meV_per_magnetic_atom": -14}, "structure": {"cell": {"a": 6.366, "b": 8.403, "c": 7.167, "beta": 114.35}, "sites": [["Ca", "4e", 0, 0.3418, 0.25], ["W", "4a", 0, 0, 0], ["B", "4e", 0, 0.6871, 0.25], ["O", "4e", 0, 0.0763, 0.25], ["O", "8f", 0.0972, 0.2156, 0.6311], ["O", "8f", 0.1796, 0.4232, 0.8953]], "relaxed_in": "r²SCAN+U (U = 3 eV on W)", "starting_structure": "a calculated one from the Alexandria database"}, "ground_state": {"method": "r²SCAN+U", "program": "dft", "energy_above_hull_meV_per_atom": 110, "magnetic_order": "antiferromagnetic"}, "notes_on_the_results": {"notes": ["In the calculated order, spins are parallel out to 3.58 Å, and opposed in all of the W–W pairs at 5.27 Å and in all at 5.59 Å. The real crystal's pattern can be another.", "It isn't an altermagnet, since a translation takes one spin's atoms to the other's, which makes the two spins' bands the same at every k-point. Of the orders that were searched, the best altermagnet lies 14 meV per W higher. That compares the best order of each sort on the structure and k-points of the search's rougher runs, and so leaves out what each gains by relaxing.", "The remaining notes are on the crystal's structure and ground state.", "The lowest calculated mixture of competing phases rests on the fitted energy of W, with which that metal's compounds are usually off by 0.1 eV for each of its atoms, and seldom by over 0.3. Alloys and other metal-rich compounds of W are left out in r²SCAN+U, and one of them might lower the mixture."]}}